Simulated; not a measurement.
{"material": "amorphous Sb₄₆Te₅₄", "family": "infrared chalcogenide glasses", "design": {"base": "Te", "second": "Sb", "second_percent": 46, "third": null, "third_percent": 0, "fourth": null, "fourth_percent": 0}, "nominal_atomic_percent": {"Sb": 46.0, "Te": 54.0}, "method": "A learned potential (a NEP) cooled 6 melts of about 100 atoms (starting temperature 1200 K) at 0.7 to 6.3 K/ps, under 0.3 GPa, and another, PET-MAD, annealed them. r²SCAN+rVV10 then relaxed each glass's atoms and volume at 0 K. The melts were cooled under a load, which was chosen to bring six trial glasses near their measured densities. So fast a quench leaves more disorder than a real glass has, and the composition may really crystallise or unmix. The cells were relaxed in r²SCAN+rVV10 at one k-point, without spin, first by VASP and then more tightly by our DFT code, which moved a cell's atoms by up to 1.33 Å. The density, the neighbours, the spectrum and HSE06's levels are our DFT code's, of the cells as it left them. The moduli, the formation energy and any dielectric constant are VASP's, of the cells as VASP had left them. A cell counts as relaxed if no force is over 0.15 eV/Å. A learned potential proposes how the ions follow a strain or a field, and directions in which it slides are pinned. That can leave one cell's modulus a fifth too high. The moduli are Voigt's averages, an upper bound. Neighbours are counted within 0.4 Å of the sum of their covalent radii but not across four-membered rings, and their means are over the atoms. The mean bond length averages each kind of bond's median. The formation energy is from the elements' crystals and molecules, whose runs had their own cutoff and k-meshes, with no correction. The electrons' responses are plain r²SCAN's. The spectrum is our DFT code's, of independent electrons on a 2×2×2 mesh, with the empty bands raised by HSE06's shift. Tauc's line is fitted where α is 100,000 to 400,000 per cm. The index is at 1550 nm, from that spectrum alone. The index leaves out the defects' absorption, below the Tauc gap or under 0.25 eV in r²SCAN. A nearly gapless cell's index can be a fifth from the others'. In plain r²SCAN the mean gap of the cells is 0.51 eV at Γ, but 0.29 eV on the spectrum's mesh, so a gap at Γ can overstate a cell's band gap.", "check_against_measurements": {"summary": "Against measurements on chalcogenide films and glasses, this method's mean error, and its root-mean-square error in a change, were: density 3% low and 4% (32 cases, and 1 with no value); Young's modulus 14% low and 20% (32 cases); index 7% high and 11% (18 cases); dielectric constant κ 4% high and 24% (8 cases, and 2 with no value); Tauc gap 22% low and 29% (27 cases). Over amorphous materials of all sorts, they were 1% high and 2% for 50 bond lengths, and 1% high and 13% for 53 coordination numbers. Between like materials the Tauc gap did no better than predicting no change. There were too few cases to judge dielectric constant κ. No formation energy or thermal conductivity was compared. The check didn't have our DFT code's relaxation, spectra and levels, so the errors with those are untested.", "properties": {"density": {"bar": "met", "least_change_taken_as_resolved": "10%"}, "Young's modulus": {"bar": "missed, with an error in a change of 20%, against a bar of 13% and 44% for predicting no change", "least_change_taken_as_resolved": "22%"}, "refractive index": {"bar": "missed, with an error in a change of 11%, against a bar of 3.5% and 22% for predicting no change", "least_change_taken_as_resolved": "13%"}, "mean bond length": {"bar": "missed, with an error in a change of 2.7% among films, against a bar of 2% and 22% for predicting no change", "least_change_taken_as_resolved": "4%"}, "mean coordination number": {"bar": "missed, with an error in a change of 13% (15% among films), against a bar of 10% and 69% for predicting no change", "least_change_taken_as_resolved": "17%"}}, "failed": {"Tauc gap, between like materials": "an error in a change of 29%, against a bar of 9% and 24% for predicting no change"}}, "density_g_per_cm3": {"mean": 5.879, "standard_error": 0.017, "cells": 6}, "youngs_modulus_gpa": null, "refractive_index": {"mean": 5.112, "standard_error": 0.057, "cells": 6}, "tauc_gap_ev": {"mean": 0.598, "standard_error": 0.026, "cells": 6}, "mean_coordination": {"mean": 2.7, "standard_error": 0.033, "cells": 6}, "mean_bond_length_angstrom": {"mean": 2.894, "standard_error": 0.004, "cells": 6}, "formation_energy_ev_per_atom": {"mean": 0.017, "standard_error": 0.004, "cells": 6}, "reuss_lower_bound_on_youngs_modulus_gpa": null, "neighbours": {"Sb": {"Sb": {"number": 0.775, "median_distance_angstrom": 2.919}, "Te": {"number": 2.467, "median_distance_angstrom": 2.89}}, "Te": {"Sb": {"number": 2.102, "median_distance_angstrom": 2.89}, "Te": {"number": 0.136, "median_distance_angstrom": 2.885}}}, "spectrum": {"note": "Near and below the gap it includes the defect states that so fast a quench leaves. There one cell's transition can dominate, and so coarse a mesh can exaggerate it.", "photon_energy_ev": [0.1, 0.6, 1.1, 1.6, 2.1, 2.6, 3.1, 3.6], "epsilon_2": [0.0, 3.203, 10.629, 19.08, 23.892, 23.573, 20.041, 15.79]}, "each_cells_hse06_gap_between_levels_at_gamma_ev": [0.768, 0.591, 0.571, 0.898, 0.585, 0.819], "hse06_shift_of_the_spectrum_ev": 0.24, "each_cells_refractive_index": [5.295, 5.082, 5.225, 5.013, 4.915, 5.148], "notes_on_the_results": {"why_null": "Values of youngs_modulus_gpa and reuss_lower_bound_on_youngs_modulus_gpa that aren't known to be sound are left out.", "remarks": ["4 of the 6 melts showed Bragg peaks at first, and ended amorphous only when cooled again, faster.", "Cell 1 gave no response to a field. As VASP had left it, its ε∞ was very uneven or far too large, as a level in the gap can make it, and is left out.", "Cell 2 gave no response to a field. As VASP had left it, its ε∞ was very uneven or far too large, as a level in the gap can make it, and is left out.", "Cell 3 gave no response to a field. As VASP had left it, its gap in r²SCAN is under 0.25 eV, which is too narrow for a finite field.", "Cell 4 gave no response to a field. As VASP had left it, its gap in r²SCAN is under 0.25 eV, which is too narrow for a finite field.", "HSE06's highest filled and lowest empty levels at Γ may be a defect's.", "HSE06's shift is how much further apart it puts the six levels on each side of the gap, on average, than r²SCAN does.", "Tauc's line is fitted to the cells' mean r²SCAN spectrum of independent electrons, raised by HSE06's shift, where α is 100,000 to 400,000 cm⁻¹.", "The cells that have a spectrum have a mean density of 5.879 g/cm³.", "These cells' mean spectrum absorbs at the index's wavelength (α is about 40,000 cm⁻¹), so that figure is the real part."]}, "run_times": ["melt and quench on a learned NEP in LAMMPS, and an anneal on PET-MAD-S 1.6, 6 runs (100 atoms): 1,187 to 1,518 s each on 4 vCPUs (AMD EPYC).", "r²SCAN+rVV10 relaxation in our DFT code, 6 runs (100 atoms): 64 to 255 s each on 8 vCPUs (AMD EPYC).", "r²SCAN optical spectrum and HSE06 levels in our DFT code, 6 runs (100 atoms): 132 to 226 s each on 16 vCPUs (AMD EPYC)."]}